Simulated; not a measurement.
{"formula": "Nb2RuSi2", "space_group": "C2/m", "property": "orbital make-up of the electronic states", "method": {"name": "r²SCAN, with Löwdin's projections of the states", "program": "our DFT code", "known_error": "In our tests on 61 crystals, our DFT code and VASP agreed within 0.05 eV on a centre and 1 point on a share nine times in ten, but another choice of orbitals often changes a share by 10 to 60% of itself, and typically moves a centre by 0.1 eV, or by 0.3 for an early metal's d and 0.7 for a metal's p."}, "notes": ["Our DFT code projects the states on free atoms' orbitals, made orthogonal by Löwdin's method, and our own script averages over energy, so counts and shares are approximate.", "A shell's centre is the mean energy of the middle 80% of its filled states, over all its element's atoms, and its marks are the means around their 10% and 90% points. Its count includes its share of the bonds, so a formally empty shell has one too.", "Energies are from the Fermi level, and states are counted down to −12 eV, or −17 for Nb 4d and Si 3p. A shell may have gaps between its marks, so its centre is a mean and needn't be a level. Weight in a distant band can pull a mark far out, and the centre too.", "Densities of states are of both spins, and are converged to about 5%, except beside narrow peaks and in dips. Those at the Fermi level are averaged over about 0.1 eV, so beside a steep edge they take in its tail.", "The rest of the states lies in shells that aren't named, such as most elements' outer s, or in no orbital, as between the atoms. Most metals' empty p shells aren't projected on, so their neighbours' counts and shares take in part of that weight."], "values": {"filled_shells": {"Nb 4d": {"electrons_per_atom": 4.3, "centre_eV": -2.53, "lower_mark_eV": -6.2, "upper_mark_eV": -0.5}, "Ru 4d": {"electrons_per_atom": 7.5, "centre_eV": -3.08, "lower_mark_eV": -5.7, "upper_mark_eV": -0.8}, "Si 3p": {"electrons_per_atom": 2.8, "centre_eV": -4.08, "lower_mark_eV": -7.0, "upper_mark_eV": -1.6}}, "states_at_the_fermi_level_per_eV_per_atom": 0.39, "mean_states_per_eV_per_atom_in_ranges_from_the_fermi_level": {"−1.5 to 0 eV": 0.63, "−0.3 to 0 eV": 0.61, "0 to 0.3 eV": 0.32, "0 to 1.5 eV": 0.58}, "shares_at_the_fermi_level_percent": {"Nb 4d": 61, "Ru 4d": 25, "Si 3p": 9, "the rest": 6}, "states_at_the_fermi_level_per_eV_per_atom_of_its_element": {"Nb 4d": 0.59, "Ru 4d": 0.48, "Si 3p": 0.086}}, "structure": {"cell": {"a": 9.885, "b": 3.825, "c": 9.14, "beta": 118.57}, "sites": [["Nb", "4i", 0.0133, 0, 0.1819], ["Nb", "4i", 0.1871, 0, 0.5989], ["Ru", "4i", 0.2788, 0, 0.13], ["Si", "4i", 0.364, 0, 0.927], ["Si", "4i", 0.4774, 0, 0.618]], "relaxed_in": "r²SCAN", "starting_structure": "a calculated one from the Alexandria database"}, "ground_state": {"method": "r²SCAN", "program": "our DFT code", "energy_above_hull_meV_per_atom": 57, "magnetic_order": "none"}, "notes_on_the_results": {"notes": ["Within 1.5 eV of the Fermi level the density of states, per eV and atom and averaged over about 0.1 eV, is highest (0.91) at the upper end of that range. Within 1.5 eV of the Fermi level it is lowest (0.30) at +0.10 eV."]}, "run_times": {"this_property": ["Our DFT code, r²SCAN single point with density of states (10 atoms, 10×10×10 k-mesh, 19×19×19 k-mesh for the density of states): 80 s on 16 vCPUs (AMD EPYC)."]}}